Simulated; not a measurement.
{"formula": "GdScO3", "space_group": "P6_3/mmc", "property": "magnetic ground state among collinear orders", "method": {"name": "r²SCAN", "program": "dft", "known_error": "On compounds whose moments are Gd's in our tests, it told rightly whether a magnet has a net moment or is an antiferromagnet in 74 of 88, and gave a net moment to 14 of the 68 antiferromagnets. Its competing phases and elements may have used one too. Put on one zero, their energies agreed within 0.13 meV per atom in nine of ten, but about one magnetic run in fifty ended in another state."}, "notes": ["The moments are spins alone, and a site's is that within a sphere whose radius is about 0.4 of its atom's shortest bond.", "The gap in r²SCAN is typically 20 to 30% too narrow, by our tests.", "The nearest spins form triangles, whose three spins can't all be opposed. So a non-collinear order, which this search leaves out, may be lower."], "caution": "Some of these results are doubtful; see the notes after them.", "structure": {"cell": {"a": 3.611, "c": 12.298}, "sites": [["Gd", "2a", 0, 0, 0], ["Sc", "2c", "1/3", "2/3", 0.25], ["O", "2b", 0, 0, 0.25], ["O", "4f", "1/3", "2/3", 0.0836]], "relaxed_in": "r²SCAN", "starting_structure": "a calculated one from the Alexandria database"}, "values": {"magnetic_order": "antiferromagnetic", "kind_of_order_is_decided_in_this_method": true, "net_moment_μB_per_formula_unit": 0.0, "site_moments_μB": {"Gd": [6.86, -6.86]}, "list_of_orders": [{"order": "the ground state's order (spins opposed in 2/3 of the Gd–Gd pairs at 3.61 Å, none at 6.15 Å and 2/3 at 6.25 Å)", "energy_meV_per_magnetic_atom": -4.0}, {"order": "spins opposed in 2/3 of the Gd–Gd pairs at 3.61 Å, half at 6.15 Å and 2/3 at 6.25 Å", "energy_meV_per_magnetic_atom": -3.9}, {"order": "spins opposed in 2/3 of the Gd–Gd pairs at 3.61 Å, all at 6.15 Å and 2/3 at 6.25 Å", "energy_meV_per_magnetic_atom": -3.9}, {"order": "spins opposed in 2/3 of the Gd–Gd pairs at 3.61 Å, all at 6.15 Å and 1/3 at 6.25 Å", "energy_meV_per_magnetic_atom": -3.9}, {"order": "parallel spins", "energy_meV_per_magnetic_atom": 0}]}, "ground_state": {"method": "r²SCAN", "program": "dft", "energy_above_hull_meV_per_atom": 42}, "notes_on_the_results": {"notes": ["By their coarse meshes of k-points, the list's energies can be several meV off.", "The crystal lies 42 meV per atom above another structure of this formula, a measured one (COD 1539552) in space group Pnma.", "Spins are opposed in 2/3 of the Gd–Gd pairs at 3.61 Å. The spins form alternating (100) layers, 3.1 Å apart. The pairs that O bridges at over 140° are Gd–O–Gd at 6.15 Å (180°), all parallel.", "This is the lowest state found from seven collinear starts. The list's distances and energies, per Gd, are from rougher runs with fewer k-points, on the structure relaxed from parallel spins. With the full k-points, and relaxed only where that promised a gain, this state lies 4.0 meV per Gd below parallel spins. Relaxing this order promised next to no gain, so its structure is the one to which the parallel start relaxed. The list leaves out further states, from +0.1 up."]}}